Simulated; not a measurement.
{"formula": "Ba2RhTiO6", "space_group": "Fm-3m", "property": "Bader charges", "method": {"name": "r²SCAN, with Bader's analysis of the density", "program": "our DFT code", "known_error": "In our tests on over 100 crystals, our DFT code's and VASP's mean charges of an element differed by 0.01 e in the median, and by about 0.3 e at most, in perchlorates, where our DFT code's match a calculation with all the electrons."}, "notes": ["A Bader charge is not an oxidation state: in a salt it's usually smaller, and in an alloy it also counts how the atoms share the space.", "Our own script averages the atoms' charges, and gives any maximum of the density on a bond between two like atoms of a non-metal or metalloid to those atoms.", "Electrons between the atoms, as in an electride, count as an atom's unless the density has a maximum there.", "The remaining notes are on the crystal's structure and ground state.", "Without a U, r²SCAN can turn an insulating oxide or halide with moments into a metal.", "r²SCAN can give a metal moments that are too large, or that the real one lacks, and can choose the wrong order."], "caution": "The crystal's structure or ground state is in some doubt; see the notes after the results.", "values": {"mean_charges_e": {"Ba": 1.58, "Rh": 1.61, "Ti": 2.28, "O": -1.18}, "mean_basin_volumes_Å3": {"Ba": 20.2, "Rh": 10.7, "Ti": 7.0, "O": 11.6}}, "structure": {"cell": {"a": 7.989}, "sites": [["Ba", "8c", 0.25, 0.25, 0.25], ["Rh", "4a", 0, 0, 0], ["Ti", "4b", 0.5, 0.5, 0.5], ["O", "24e", 0.2526, 0, 0]], "relaxed_in": "r²SCAN", "starting_structure": "a calculated one from the Alexandria database"}, "ground_state": {"method": "r²SCAN", "program": "our DFT code", "energy_above_hull_meV_per_atom": 12, "magnetic_order": "ferromagnetic"}, "notes_on_the_results": {"notes": ["The remaining notes are on the crystal's structure and ground state.", "The Rh ions lie on a symmetry axis and, by a rough count from the net moment, may have their d level partly filled. Uniform strains that split it led to no clearly lower state, but no run started from a Jahn–Teller distortion that alternates from ion to ion. So r²SCAN could have missed a gap that needs such a distortion, or an order of the orbitals or charges.", "The ground state leaves out spin–orbit coupling, which is strong on Rh, and can change or remove the moments, and with them the order and any gap."]}, "run_times": {"this_property": ["Our DFT code, r²SCAN single point with Bader charges (10 atoms, 1,024 k-points, spin-polarised): 27 s on 4 vCPUs (AMD EPYC)."]}}